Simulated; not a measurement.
{"formula": "Zr5H8", "space_group": "I4/m", "property": "electric field gradients and quadrupole couplings", "method": {"name": "r²SCAN", "program": "dft", "known_error": "In our tests on 74 crystals, 83 quadrupole couplings of various elements lay typically 10% from the measured ones, and within 25% four times in five, though small ones can be far off."}, "notes": ["The gradients are for atoms at rest. Vzz is the tensor's principal value of largest size. A coupling is the size of eQVzz/h, for the isotope's tabulated quadrupole moment Q (Stone, IAEA, INDC(NDS)-0833, 2021). A site's number counts its element's sites in the structure's order.", "Our tests had no ²H."], "caution": "Some of these results are doubtful; see the notes after them.", "values": {"sites": {"Zr1": {"Vzz_1e21_V_per_m2": 0.67, "asymmetry": 0.0, "isotope": "91Zr", "quadrupole_coupling_size_MHz": 2.85, "highest_NQR_line_MHz": 0.855}, "Zr2": {"Vzz_1e21_V_per_m2": 1.05, "asymmetry": 0.05, "isotope": "91Zr", "quadrupole_coupling_size_MHz": 4.47, "highest_NQR_line_MHz": 1.34}, "H": {"Vzz_1e21_V_per_m2": -0.11, "asymmetry": 0.25, "Vzz_axis": "towards a neighbouring Zr", "isotope": "2H", "quadrupole_coupling_size_MHz": 0.0073, "highest_NQR_line_MHz": 0.0059}}}, "structure": {"cell": {"a": 7.526, "c": 4.804}, "sites": [["Zr", "2a", 0, 0, 0], ["Zr", "8h", 0.1899, 0.4039, 0], ["H", "16i", 0.0997, 0.1997, 0.2514]], "relaxed_in": "r²SCAN", "starting_structure": "a calculated one from the Open Quantum Materials Database"}, "ground_state": {"method": "r²SCAN", "program": "dft", "energy_above_hull_meV_per_atom": 4, "magnetic_order": "none"}, "notes_on_the_results": {"notes": ["At Zr1 and Zr2, a coarser mesh of k-points may change the gradient by up to a quarter, or by 0.04 × 10²¹ V/m² where it is small."]}, "run_times": {"this_property": ["r²SCAN single point with electric field gradients, 2 runs (13 atoms): 4 s (640 k-points) and 9 s (1,296 k-points) on 16 vCPUs (Intel Xeon)."]}}